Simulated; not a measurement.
{"reaction": "Cu(acac)(NCMe) → Cu(acac) + MeCN", "what": "Loss of NCMe from (acetonitrile)(acetylacetonato)copper as a neutral molecule, in the gas", "ligands": {"acac": "acetylacetonato", "NCMe": "acetonitrile"}, "about": "Each species is calculated as one uncharged molecule in vacuum, in its lowest form found, whatever its form in a real solid, liquid or vapour. Molecules are chosen to fill series, and some have never been made.", "series": ["Loss of L from Cu(acac)L as a neutral molecule, in the gas", "Loss of NCMe from Cu(NCMe)Z as a neutral molecule, in the gas"], "method": {"program": "The DFT code, in Gaussian basis sets, with all electrons and scalar relativity (X2C).", "structures": "Shapes, conformers and spins were searched with the learned potential OrbMol-v2. The lowest few of each spin were then relaxed in PBE0-D3(BJ), which also gave the harmonic vibrations. That used x2c-TZVPPall on C and H, and the energies' basis on other atoms.", "energies": "Single points on those structures, each with a search for lower electronic states, in x2c-TZVPPall (quadruple zeta from K on) with added diffuse functions, and with no counterpoise correction. Open shells are unrestricted, and so is a singlet where that lowers it. Each species has the spin that is lowest in ωB97M-V, which is the main method. ωB97M(2) is a double hybrid. Its second-order term can fail badly for a partly filled d shell, above all in the first row.", "CCSD(T)": "On restricted Hartree–Fock orbitals, in x2c-TZVPPall, plus MP2's change on going to x2c-QZVPPall with added diffuse functions. Hf to Hg instead have cc-pwCVTZ-PP and cc-pwCVQZ-PP, with core potentials. The valence is correlated, with any shells just under it, and the rest is frozen. It isn't extrapolated to a complete basis.", "thermal_terms": "An ideal gas at 1 bar, of rigid rotors with PBE0-D3(BJ)'s unscaled harmonic vibrations. The entropy of modes under about 100 cm⁻¹ is damped by Grimme's formula. Only one conformer counts, so entropies and free energies of floppy molecules are rough. All the methods share these terms, and the spin–orbit shift.", "charges_and_bond_orders": "Intrinsic charges and spin populations come from the DFT code's own form of intrinsic atomic orbitals, and bond orders are Wiberg–Mayer indices in similar orbitals.", "spin_orbit_coupling": "Only degenerate radicals' first-order lowering is counted, from their PBE0 orbitals, or for a free atom from the DFT code's built-in PBE atom."}, "check_against_measurements": "On 25 measured binding enthalpies of neutral ligands (mostly CO on transition metals, and amines and ethers on group 13), ωB97M-V is off by a mean of 13 kJ/mol (12%), and misses the marks that were set beforehand. Its changes between like molecules are 52% off, and 23 of the 27 clear ones have the right sign. The other methods' mean errors are PBE0-D3(BJ) 14% (a miss), r²SCAN-D4 17% (a miss), ωB97M(2) 27% (a miss), CCSD(T) 9.9% on 18. CCSD(T)'s leaves out 2 cases with a free Cu atom or opposed spins, withheld by a rule made after this check showed that such values can be far off.", "check_of_the_search": "Of 139 random reactions that were searched again, with 2.5 times the effort and other random starts, 0 of 263 species and 2 of 32 saddles came out over 4 kJ/mol lower. The largest fall in a barrier was 41 kJ/mol (13%). The reaction enthalpies moved by a mean of 0.1 kJ/mol (0.04%). That leaves out 1 whose repeat hadn't ended.", "products_less_reactants": {"enthalpy_at_298_K_kJ_per_mol": {"ωB97M-V": 103.2, "PBE0-D3(BJ)": 118.6, "r²SCAN-D4": 144.1, "ωB97M(2)": 124.9, "CCSD(T)": 114.8}, "agreement": "The 5 values agree on its sign. They span 41 kJ/mol, or 40% of ωB97M-V's.", "its_parts_kJ_per_mol": {"ωB97M-V electronic energy": 108.5, "spin–orbit shift": 0.0, "PBE0-D3(BJ) zero-point energy": -3.3, "heating to 298 K": -2.0}, "PBE0-D3(BJ)_entropy_at_298_K_J_per_mol_K": 124, "ωB97M-V_Gibbs_energy_at_1_bar_kJ_per_mol": {"298 K": 66, "500 K": 39, "700 K": 11}, "D3(BJ)_dispersion's_part_of_PBE0's_value_kJ_per_mol": 5.1}, "the_broken_bond_in_PBE0-D3(BJ)": {"ligand": "NCMe", "distances_Å": {"Cu–N": 1.813}, "bond_order": 0.42, "relaxed_force_constant_N_per_m": 199, "ligand's_intrinsic_charge_e": 0.01, "ligand's_Bader_charge_e": -0.02, "electronic_energy_to_part_the_unrelaxed_fragments_kJ_per_mol": 143, "their_relaxation_afterwards_kJ_per_mol": {"the rest": -20, "the ligand": 0}}, "ceilings_on_the_rate": {"method": "A rough ceiling, as no path was searched: the equilibrium constant, times the rate at which the two products would rejoin if every collision of hard spheres 5 Å across did so, and at most kT/h. A barrier to rejoining, a change of spin or the need to line up makes the real rate lower, perhaps by powers of ten. It's the forward rate alone, in the high-pressure limit, so a small molecule at a reactor's pressure can be far slower, and a surface far faster. The rates aren't checked against measurements, and an error of 10 kJ/mol changes one 8-fold at 300 °C. The methods share their entropies, whose error can be tenfold too, and isn't in the spread.", "200 °C": {"log10_of_the_rate_per_s": {"ωB97M-V": 5.2, "PBE0-D3(BJ)": 3.5, "r²SCAN-D4": 0.6, "ωB97M(2)": 2.8, "CCSD(T)": 3.9}, "spread_across_methods_in_powers_of_ten": 4.5, "in_ωB97M-V": {"set_by": "the products' parting", "ΔH_kJ_per_mol": 100, "log10_of_the_prefactor_of_exp(−ΔH/RT)_per_s": 16.2}}, "300 °C": {"log10_of_the_rate_per_s": {"ωB97M-V": 7.2, "PBE0-D3(BJ)": 5.8, "r²SCAN-D4": 3.4, "ωB97M(2)": 5.2, "CCSD(T)": 6.1}, "spread_across_methods_in_powers_of_ten": 3.7, "in_ωB97M-V": {"set_by": "the products' parting", "ΔH_kJ_per_mol": 99, "log10_of_the_prefactor_of_exp(−ΔH/RT)_per_s": 16.2}}, "400 °C": {"log10_of_the_rate_per_s": {"ωB97M-V": 8.6, "PBE0-D3(BJ)": 7.4, "r²SCAN-D4": 5.4, "ωB97M(2)": 6.9, "CCSD(T)": 7.7}, "spread_across_methods_in_powers_of_ten": 3.2, "in_ωB97M-V": {"set_by": "the products' parting", "ΔH_kJ_per_mol": 97, "log10_of_the_prefactor_of_exp(−ΔH/RT)_per_s": 16.1}}}, "species": [{"species": "Cu(acac)(NCMe)", "name": "(acetonitrile)(acetylacetonato)copper", "formula": "C7H10CuNO2", "spin": "singlet", "starts_relaxed": {"by the learned potential": 48, "by DFT, until clearly higher": 1}, "in_PBE0-D3(BJ)": {"bonds_to_the_centre": [{"ligand": "acac", "count": 1, "binds": "by 2 of its 2 possible donor atoms", "distances_Å": {"Cu–O": [1.944, 1.967]}, "sum_of_those_bonds'_orders": 0.43, "ligand's_intrinsic_charge_e": -0.78}, {"ligand": "NCMe", "count": 1, "distances_Å": {"Cu–N": 1.813}, "bond_order": 0.42, "relaxed_force_constant_N_per_m": 199, "ligand's_intrinsic_charge_e": 0.01}], "angles_degrees": {"N–Cu–O": [129, 136], "O–Cu–O": [95]}, "centre's_charge_e": {"intrinsic": 0.76, "Bader": 0.78}, "dipole_moment_D": 5.74, "highest_filled_level_eV": -5.26, "orbital_gap_eV": 4.65, "zero_point_energy_kJ_per_mol": 418.0, "entropy_at_298_K_J_per_mol_K": 508, "strongest_harmonic_infrared_bands_[cm⁻¹,km/mol]": [[1454, 209], [1517, 265], [1568, 418], [1659, 609], [2385, 88]], "atoms_Å": "Cu 0.000 0.000 0.000; C 1.196 2.956 2.786; C 0.640 2.319 1.541; O 0.670 1.059 1.516; C 0.143 3.153 0.529; C -0.407 2.728 -0.687; C -0.887 3.771 -1.660; O -0.544 1.532 -1.066; H 0.638 2.593 3.651; H 2.232 2.637 2.917; H 1.154 4.043 2.760; H 0.189 4.219 0.703; H -0.780 4.785 -1.278; H -1.936 3.581 -1.898; H -0.325 3.675 -2.591; C -0.058 -4.387 -0.393; C -0.046 -2.947 -0.286; N -0.036 -1.802 -0.197; H -0.344 -4.830 0.562; H -0.766 -4.705 -1.159; H 0.937 -4.745 -0.661"}}, {"species": "Cu(acac)", "name": "(acetylacetonato)copper", "formula": "C5H7CuO2", "spin": "singlet", "spins_tried": ["singlet", "triplet"], "starts_relaxed": {"by the learned potential": 30, "by DFT, until clearly higher": 2}, "in_PBE0-D3(BJ)": {"bonds_to_the_centre": [{"ligand": "acac", "count": 1, "binds": "by 2 of its 2 possible donor atoms", "distances_Å": {"Cu–O": [1.877, 1.877]}, "sum_of_those_bonds'_orders": 0.59, "ligand's_intrinsic_charge_e": -0.72}], "angles_degrees": {"O–Cu–O": [115]}, "centre's_charge_e": {"intrinsic": 0.71, "Bader": 0.69}, "dipole_moment_D": 0.89, "highest_filled_level_eV": -5.9, "orbital_gap_eV": 4.65, "zero_point_energy_kJ_per_mol": 295.5, "entropy_at_298_K_J_per_mol_K": 389, "strongest_harmonic_infrared_bands_[cm⁻¹,km/mol]": [[1438, 440], [1470, 78], [1496, 187], [1552, 335], [1607, 384]], "atoms_Å": "Cu 0.000 0.000 0.000; C -3.545 -0.303 1.868; C -2.378 0.107 1.014; O -1.358 -0.647 1.123; C -2.526 1.251 0.203; C -1.638 1.881 -0.692; C -2.121 3.107 -1.413; O -0.445 1.539 -0.979; H -4.401 0.359 1.760; H -3.230 -0.323 2.913; H -3.837 -1.321 1.603; H -3.492 1.729 0.281; H -1.451 3.939 -1.186; H -3.139 3.381 -1.148; H -2.060 2.933 -2.489"}}, {"species": "MeCN", "name": "acetonitrile", "formula": "C2H3N", "smiles": "CC#N", "spin": "singlet"}], "run_times": ["search over shapes, conformers and spins, with the learned potential OrbMol-v2, 3 runs (6 to 21 atoms): 12 to 91 s each on 4 vCPUs (AMD EPYC).", "PBE0-D3(BJ) relaxations and vibrations, in the DFT code, 2 runs (15 to 21 atoms): 197 to 226 s each on 8 vCPUs (AMD EPYC).", "single points in four functionals, with PBE0's charges and bond orders, in the DFT code, 2 runs (15 to 21 atoms): 164 to 237 s each on 8 vCPUs (AMD EPYC).", "PBE0-D3(BJ) relaxations and vibrations, in the DFT code (6 atoms): 22 s on 4 vCPUs (AMD EPYC).", "single points in four functionals, with PBE0's charges and bond orders, in the DFT code (6 atoms): 14 s on 4 vCPUs (AMD EPYC).", "CCSD(T) in a triple-zeta basis, and MP2 in a quadruple-zeta one, in the DFT code (21 atoms): 27 s on one H200.", "CCSD(T) in a triple-zeta basis, and MP2 in a quadruple-zeta one, in the DFT code (15 atoms): 225 s on 16 vCPUs (AMD EPYC).", "CCSD(T) in a triple-zeta basis, and MP2 in a quadruple-zeta one, in the DFT code (6 atoms): 6 s on 4 vCPUs (AMD EPYC).", "PBE0-D3(BJ) single points of the two unrelaxed fragments, in the DFT code (15 atoms): 30 s on 8 vCPUs (AMD EPYC)."]}